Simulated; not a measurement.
{"formula": "MgZn4S5", "space_group": "P3m1", "property": "surface energy and band edges", "of": {"face": "(1 0 -1 1)", "terminations": ["Mg, with S at 0.42 Å, Zn at 0.67 Å and S at 1.07 Å beneath it as cut", "Zn, with S at 0.24 Å, Zn at 0.68 Å and S at 0.92 Å beneath it as cut"]}, "method": {"name": "r²SCAN on a slab", "program": "dft"}, "notes": ["The cut isn't flat, but goes round some atoms.", "The slab's two sides differ, so its energy and stress are their means, and any pair of numbers is in the order of the terminations.", "The slab is bare and stoichiometric. A learned potential (PET-OMat) chose its cut.", "The remaining notes are on the crystal's structure and ground state.", "The gap in r²SCAN is typically 20 to 30% too narrow, by our tests."], "caution": "Some of these results are doubtful; see the notes after them.", "structure": {"cell": {"a": 3.844, "c": 31.549}, "sites": [["Mg", "1a", 0, 0, 0], ["Mg", "1a", 0, 0, 0.2048], ["Zn", "1a", 0, 0, 0.4055], ["Zn", "1a", 0, 0, 0.6023], ["Zn", "1a", 0, 0, 0.7991], ["Zn", "1b", "1/3", "2/3", 0.1022], ["Zn", "1b", "1/3", "2/3", 0.3071], ["Zn", "1b", "1/3", "2/3", 0.5039], ["Zn", "1b", "1/3", "2/3", 0.7007], ["Zn", "1b", "1/3", "2/3", 0.8974], ["S", "1a", 0, 0, 0.1269], ["S", "1a", 0, 0, 0.3313], ["S", "1a", 0, 0, 0.5281], ["S", "1a", 0, 0, 0.725], ["S", "1a", 0, 0, 0.9221], ["S", "1b", "1/3", "2/3", 0.0283], ["S", "1b", "1/3", "2/3", 0.2331], ["S", "1b", "1/3", "2/3", 0.4297], ["S", "1b", "1/3", "2/3", 0.6266], ["S", "1b", "1/3", "2/3", 0.8233]], "relaxed_in": "r²SCAN", "starting_structure": "a calculated one from the Alexandria database", "slab": {"atoms": 120, "thickness_A": 19.9, "surface_cell": {"a": 3.84, "b": 31.78, "gamma": 86.5}}}, "values": {"mean_surface_energy_J_per_m2": null, "ionisation_energy_eV": null, "electron_affinity_eV": null}, "ground_state": {"method": "r²SCAN", "program": "dft", "energy_above_hull_meV_per_atom": 18, "magnetic_order": "none"}, "notes_on_the_results": {"notes": ["As cut, the slab has an electric field inside, from a polar cut or from charge that passes between its sides, and it wasn't relaxed. Another termination of this face needn't have one. Such a field tilts a slab's levels, and makes its energy depend on its thickness. So its figures are unreliable, and none is given as a value.", "The cut breaks 6.6 Zn–S (2.35 Å) and 2.5 Mg–S (2.39 to 2.46 Å) bonds per nm², for the two new faces together."], "on_the_method": {"known_error": "None applies, since it gives no value."}}, "run_times": {"this_property": ["The learned potential PET-OMat, first guess at the structure, which DFT may not use (20 atoms): 7 s on 4 vCPUs (Intel Xeon).", "The learned potential PET-OMat, screening and relaxations of candidate slabs, 4 runs (at most 128 atoms): from 61 s (1 face) to 3.4 min (15 faces) on 16 vCPUs, summing to 7.5 min.", "r²SCAN relaxation in a fixed cell (120 atoms, 3 k-points, cell with vacuum, 4 steps): 5 s on one H100 GPU.", "r²SCAN relaxation in a fixed cell, 3 runs (cell with vacuum): from 55 s (80 atoms, 5 k-points, 4 steps) to 3.9 min (180 atoms, 3 k-points, 5 steps) on 16 vCPUs (AMD EPYC), summing to 6.9 min.", "r²SCAN single point, 4 runs: from 28 s (20 atoms, 52 k-points) to 7.2 min (120 atoms, 4 k-points, cell with vacuum) on 4 vCPUs, summing to 8.9 min.", "r²SCAN single point, 6 runs: from 50 s (80 atoms, 6 k-points, cell with vacuum) to 8.3 min (120 atoms, 30 k-points, cell with vacuum) on 16 vCPUs (AMD EPYC), summing to 18 min.", "r²SCAN single point with band energies, 2 runs (cell with vacuum): 4.0 min (120 atoms, 6 k-points, bands at 15 k-points) and 7.5 min (180 atoms, 4 k-points, bands at 11 k-points) on 16 vCPUs (AMD EPYC).", "HSE06 single point (20 atoms, 36 k-points): 25 s on 16 vCPUs (AMD EPYC).", "r²SCAN single point with band energies (20 atoms, 36 k-points, bands at 1 k-point): 19 s on 4 vCPUs (AMD EPYC).", "r²SCAN single point, 6 runs: from 27 s (80 atoms, 4 k-points, cell with vacuum) to 8.7 min (120 atoms, 30 k-points, cell with vacuum) on 16 vCPUs (AMD EPYC), summing to 14 min.", "r²SCAN single point (20 atoms, 48 k-points): 33 s on 4 vCPUs (AMD EPYC).", "HSE06 single point, 2 runs (cell with vacuum): 4.9 min (80 atoms, 4 k-points) and 5.4 min (120 atoms, 2 k-points) on 16 vCPUs (AMD EPYC).", "Together these used 19 vCPU-hours and 5 s of an H100.", "These runs were for 4 cuts of its faces together."]}}